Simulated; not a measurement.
{"formula": "SrNdCuSe2S", "space_group": "Cmcm", "property": "effective masses", "method": {"name": "r²SCAN without spin–orbit coupling or phonons, as the bare bands' conductivity masses, averaged over each edge's carriers at 300 K", "program": "Our DFT code and BoltzTraP2 26.3.1", "known_error": "We have no test with 4f electrons in the core, and in our tests against HSE06 with spin–orbit coupling, r²SCAN's mean masses were 8% off for the electrons of 12 semiconductors and 13% off for the holes of nine, which were mostly too light."}, "notes": ["A carrier's mass is the harmonic mean over directions.", "The distance to the next band is the least at one k-point, among the states within 0.1 eV of the edge.", "Real 4f levels, which are left out, can lie within the gap, and then take the place of a band edge.", "Coordinates of k are in the reciprocal axes of the conventional cell.", "The remaining notes are on the crystal's structure and ground state.", "Nd is calculated as trivalent, with its 4f electrons held in the core, so their moment and levels are left out. Its PAW file is pslibrary's, regenerated with an added f projector that was set by agreement with VASP.", "r²SCAN puts Cu's and Ag's filled d levels too high, so such a compound's gap is typically 0.6 to 1.1 eV too narrow, and can close."], "values": {"electron_mass_mₑ": 0.59, "electron_masses_by_direction_mₑ": {"along a": 0.35, "along b": 0.83, "along c": 0.95}, "electron_density_of_states_mass_mₑ": 0.65, "effective_density_of_conduction_states_at_300_K_per_cm3": 1.3e+19, "conduction_bottom_at": "zone-boundary point k = (0, 1, 0)", "distance_to_the_next_conduction_band_eV": 0.39, "hole_mass_mₑ": 1.1, "hole_masses_by_direction_mₑ": {"along a": 0.77, "along c": 1.3, "along b": 1.3}, "hole_density_of_states_mass_mₑ": 1.5, "effective_density_of_valence_states_at_300_K_per_cm3": 4.6e+19, "valence_top_at": "Γ", "distance_to_the_next_valence_band_eV": 0.0}, "structure": {"cell": {"a": 4.106, "b": 13.432, "c": 10.663}, "sites": [["Sr", "4c", 0, 0.2615, 0.25], ["Nd", "4a", 0, 0, 0], ["Cu", "4c", 0, 0.5259, 0.25], ["Se", "8f", 0, 0.3555, 0.5737], ["S", "4c", 0, 0.9277, 0.25]], "relaxed_in": "r²SCAN", "starting_structure": "a calculated one from the Open Quantum Materials Database"}, "ground_state": {"method": "r²SCAN", "program": "our DFT code", "energy_above_hull_meV_per_atom": 2, "magnetic_order_without_4f_moments": "none"}, "run_times": {"this_property": ["Our DFT code, r²SCAN single point with band energies (12 atoms, 48 k-points, bands at 48 k-points): 22 s on 4 vCPUs (Intel Xeon).", "Our DFT code, r²SCAN single point with band energies, 5 runs (12 atoms, 48 k-points): from 9 s (bands at 201 k-points) to 22 s (bands at 320 k-points) on 16 vCPUs (Intel Xeon), summing to 89 s.", "BoltzTraP2, band interpolation and Boltzmann transport (12 atoms, 6 bands, 639 irreducible k-points): 17 s on 4 vCPUs (AMD EPYC).", "Together these used 26 vCPU-minutes."]}}